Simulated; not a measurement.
{"film": "hydrogenated amorphous silicon carbonitride (SiCN:H) with 39% H", "gas": "Ar", "method": "Plane-wave PAW DFT in VASP 6.6.1, at Γ, in fixed periodic cells with one neutral molecule or atom of the gas. The learned potential PET-MAD-S 1.6, with D3, proposed the sites and paths, and chose the optimiser's steps. Any structure here was then relaxed on r²SCAN+rVV10's own forces, with a cutoff of 400 eV and VASP's standard PAW datasets for most non-metals. Those settings also gave the vibrations, and leave multiple bonds such as N₂'s about 1% too long. Energies are single points at those structures, with more accurate datasets and a cutoff of 600 eV, in r²SCAN+rVV10, rev-vdW-DF2, PBE0-D3(BJ) and r²SCAN. The last lacks long-range dispersion, and any of them may prefer another site or path than the first's. Spin is assumed to be absent. Energies have no zero-point or thermal term, unless they say so.", "cells": "The film is modelled by 5 periodic cells, with no surface, which were chosen from 12 for a low energy and a wide gap. Each was built from chosen groups, with no dangling bond, by Wooten, Winer and Weaire's bond switching on our own rough springs, at a chosen 1.9 g/cm³, so its chemistry is assumed, and a deposited film has more defects. The learned potential PET-MAD-S 1.6 then relaxed each, with or without a brief anneal, and kept whichever of 50 or more local disturbances lowered it, and r²SCAN+rVV10 relaxed it to zero stress. This case tried 5 of them, with their atoms relaxed again in VASP.", "check_against_measurements": "This case has no verdict of its own. r²SCAN+rVV10's medians, with zero-point energy, were compared with measurements by marks that were set beforehand. For He, Ne, H₂, O₂, Ar and N₂ in plain, melt-quenched amorphous SiO₂ they're 0.07 eV from silica glass's heats of solution on average, and five bind too strongly. That passes the mark of 0.1 eV, but is 64% of their mean size, so it shows little more than that they're small. SiO₂ of ordinary density that was built by bond switching does the same.", "known_errors": "These are in r²SCAN+rVV10, with percentages of the values' mean size. A case's cells scatter by 0.12 eV (33%) on average, as a standard deviation, so a median of five is itself rough. In cells of 22 films, nearly all of light elements, eight k-points, relaxing at the final settings, or single points in a second code (our DFT code) each moved the value by at most 0.006 eV (under 2%) on average, as did eight copies of the cell with one molecule, in the learned potential. A harder search from another seed found a site more than 0.05 eV lower in 1 of 30 cells, by 0.38 eV (57% of that one).", "film_alone": {"atoms_in_a_cell": {"Si": 36, "N": 22, "C": 28, "H": 54}, "density_g_per_cm3": 1.9, "median_gap_at_Γ_eV": {"r²SCAN+rVV10": 3.89, "rev-vdW-DF2": 3.31, "PBE0-D3(BJ)": 5.46, "r²SCAN": 3.99}}, "definitions": "A cell's energy of solution is that of moving one molecule or atom from the vacuum to the lowest site found in that cell, and is negative where it binds. The gas has to stay whole, with no new covalent bond, though it may bind to a metal's ion, and H₂O, NH₃, HF and H₂ to any cation. The potential relaxed it from dozens of starts in each cell, and r²SCAN+rVV10 from the lowest few of those. A real film also has rare sites that cells so small lack, which could hold the first of a gas more tightly. The gas's vibrations are harmonic, with the film held. One whose force constant is negative or under 0.05 eV/Å² is listed as soft, and is raised to that wherever it's used. The film's strain energy is that of its atoms as they stand, with the gas taken away, minus the relaxed film's. Two of the film's atoms count as bonded up to 0.33 Å beyond their covalent radii's sum, but not a metal to a metal, Si or Ge, nor two cations that only share an edge. A bond is listed as broken or made only if their distance also changes by more than 0.5 Å.", "cells_with_a_value": 5, "median_energy_of_solution_eV": {"r²SCAN+rVV10": -0.24, "rev-vdW-DF2": -0.21, "PBE0-D3(BJ)": -0.21, "r²SCAN": -0.04}, "methods_with_dispersion_agree": {"on_the_sign": true, "spread_eV": 0.03, "as_a_percent_of_r²SCAN+rVV10's": 12}, "r²SCAN+rVV10's_median_with_the_gas's_zero-point_energy_eV": -0.23, "by_cell": {"cell 1": {"energy_above_the_free_gas_eV": {"r²SCAN+rVV10": -0.24, "rev-vdW-DF2": -0.24, "PBE0-D3(BJ)": -0.23, "r²SCAN": -0.07}, "r²SCAN+rVV10": {"zero-point_energy_above_the_free_gas's_eV": 0.01, "gas's_wavenumbers_per_cm": ["soft", 20, 60], "nearest_contacts_Å": "Ar···H 2.88, Ar···H 2.93, Ar···H 3.07, Ar···H 3.16, Ar···H 3.16, Ar···H 3.25", "gas's_Bader_charge": -0.01, "from_its_centre_to_the_untouched_film's_nearest_atom_Å": 2.86, "film's_largest_move_Å": "H 0.16", "film's_strain_energy_eV": 0.0, "film's_bonds_changed": "none", "film's_atoms_within_4_Å_of_that_centre": "H 2.87 0.23 -0.08; H -2.58 0.19 -1.38; H -1.84 2.37 0.64; H -2.29 -2.11 -0.54; H 2.06 -0.92 2.22; H -0.13 -1.05 3.08; H -3.08 0.11 1.19; H 0.92 3.15 0.82; H 0.84 1.99 2.78; H 2.70 1.84 -1.75; H -1.39 -3.02 1.79; H -0.13 -3.77 -0.57; C 3.77 0.52 0.47; H 3.47 0.65 1.52; H -0.44 -3.21 -2.20; C -3.34 0.27 -2.15"}}, "cell 2": {"energy_above_the_free_gas_eV": {"r²SCAN+rVV10": -0.24, "rev-vdW-DF2": -0.21, "PBE0-D3(BJ)": -0.21, "r²SCAN": -0.04}, "r²SCAN+rVV10": {"zero-point_energy_above_the_free_gas's_eV": 0.01, "gas's_wavenumbers_per_cm": [40, 50, 70], "nearest_contacts_Å": "Ar···H 2.75, Ar···H 2.90, Ar···H 3.04, Ar···H 3.14, Ar···H 3.15, Ar···H 3.18", "gas's_Bader_charge": -0.01, "from_its_centre_to_the_untouched_film's_nearest_atom_Å": 2.74, "film's_largest_move_Å": "H 0.03", "film's_strain_energy_eV": 0.0, "film's_bonds_changed": "none", "film's_atoms_within_4_Å_of_that_centre": "H 0.53 -1.84 1.99; H -2.30 1.11 -1.36; H 0.29 1.88 2.37; H 0.77 2.14 -2.17; H 2.07 -2.13 -1.06; H 2.20 1.12 -2.01; H -1.74 1.73 2.08; H 1.36 -1.56 -2.58; H -1.34 2.94 -0.99; H 2.67 0.04 2.09; H -3.17 1.33 0.18; N 0.64 2.75 1.98; C -3.27 1.02 -0.86; C 1.87 2.15 -2.21; H -3.54 -0.04 -0.88; C 1.75 -2.44 -2.06; H -2.00 0.29 3.07; C 0.37 -2.03 3.05; H -0.63 -1.67 3.30; H 0.93 -3.15 -1.96; H 3.09 2.01 0.98; N -1.52 3.54 -0.18; Si -0.15 3.76 0.86; C -2.29 1.33 2.93"}}, "cell 3": {"energy_above_the_free_gas_eV": {"r²SCAN+rVV10": -0.11, "rev-vdW-DF2": -0.05, "PBE0-D3(BJ)": -0.09, "r²SCAN": 0.1}, "r²SCAN+rVV10": {"zero-point_energy_above_the_free_gas's_eV": 0.02, "gas's_wavenumbers_per_cm": [80, 90, 100], "nearest_contacts_Å": "Ar···H 2.39, Ar···H 2.57, Ar···H 2.60, Ar···H 2.89, Ar···H 2.91, Ar···H 3.16", "gas's_Bader_charge": -0.01, "from_its_centre_to_the_untouched_film's_nearest_atom_Å": 2.36, "film's_largest_move_Å": "H 0.12", "film's_strain_energy_eV": 0.02, "film's_bonds_changed": "none", "film's_atoms_within_4_Å_of_that_centre": "H 0.51 -0.13 2.33; H -2.24 -0.96 -0.82; H 0.63 2.30 -1.05; H -2.06 -0.11 2.03; H 0.51 -2.39 -1.58; H 0.37 -2.66 1.66; H 1.52 2.75 0.40; N 0.50 -0.63 3.21; C 1.00 3.15 -0.46; N 2.08 -0.47 -2.58; N 3.34 -1.04 -0.03; C -3.29 -0.72 -1.04; Si 3.34 -0.10 -1.45; C -3.15 -0.05 1.95; Si 1.63 -2.17 -2.54; H 0.12 3.72 -0.14; N -3.07 2.11 -0.07; H -2.64 2.59 0.72; H -3.23 -0.19 -2.00; Si -3.76 0.55 0.29; N 3.46 1.49 -0.98; H 3.06 1.49 1.90; Si 0.48 -2.35 3.11; H -1.90 -3.34 -0.88; H -1.65 -1.77 -3.11"}}, "cell 4": {"energy_above_the_free_gas_eV": {"r²SCAN+rVV10": -0.15, "rev-vdW-DF2": -0.12, "PBE0-D3(BJ)": -0.12, "r²SCAN": 0.05}, "r²SCAN+rVV10": {"zero-point_energy_above_the_free_gas's_eV": 0.01, "gas's_wavenumbers_per_cm": [50, 70, 90], "nearest_contacts_Å": "Ar···H 2.72, Ar···H 2.73, Ar···H 2.76, Ar···H 2.96, Ar···H 2.96, Ar···H 3.00", "gas's_Bader_charge": -0.01, "from_its_centre_to_the_untouched_film's_nearest_atom_Å": 2.23, "film's_largest_move_Å": "H 1.82", "film's_strain_energy_eV": 0.04, "film's_bonds_changed": "none", "film's_atoms_within_4_Å_of_that_centre": "H 2.15 0.05 -1.67; H -0.23 -2.02 1.81; H -1.69 1.50 -1.58; H -2.19 1.30 1.50; H 0.34 2.91 -0.43; H -1.54 -1.58 -2.03; H 1.65 0.95 2.51; H 0.75 2.83 1.29; H -2.36 -0.57 2.12; H 0.86 -3.00 0.82; H 2.73 1.71 0.19; C 0.50 -2.84 1.84; H 1.33 0.45 -3.15; C 0.24 3.43 0.53; C 2.31 0.44 -2.68; C -2.64 2.21 1.10; H 3.17 -1.61 1.19; H 0.42 -1.37 -3.50; C -2.59 2.08 -1.84; C 3.61 1.24 0.66; H 3.86 0.37 0.04; Si 3.07 0.54 2.37; H 2.68 1.47 -2.57"}}, "cell 5": {"energy_above_the_free_gas_eV": {"r²SCAN+rVV10": -0.26, "rev-vdW-DF2": -0.27, "PBE0-D3(BJ)": -0.25, "r²SCAN": -0.08}, "r²SCAN+rVV10": {"zero-point_energy_above_the_free_gas's_eV": 0.01, "gas's_wavenumbers_per_cm": ["soft", 40, 50], "nearest_contacts_Å": "Ar···H 2.95, Ar···H 3.04, Ar···H 3.09, Ar···H 3.20, Ar···H 3.26, Ar···H 3.30", "gas's_Bader_charge": -0.01, "from_its_centre_to_the_untouched_film's_nearest_atom_Å": 2.94, "film's_largest_move_Å": "H 0.03", "film's_strain_energy_eV": 0.0, "film's_bonds_changed": "none", "film's_atoms_within_4_Å_of_that_centre": "H -1.40 2.59 -0.16; H 1.34 0.12 -2.72; H -1.01 -2.56 1.40; H -3.07 0.77 0.43; H 2.13 2.11 -1.29; H 2.26 2.20 0.99; H -0.79 -3.12 -1.35; H 1.70 -3.07 0.17; N -1.90 2.98 0.63; H 0.72 3.06 -1.79; H 1.88 0.98 2.96; N -1.64 1.50 2.98; H 1.91 -1.53 -3.00; H -3.19 -2.22 -0.03; C 1.69 -0.58 -3.50; Si -1.28 3.02 2.21; C 1.81 3.03 -1.81"}}}, "run_times": ["r²SCAN+rVV10 relaxation and vibrations of the free gas, in VASP (1 atoms): 98 s on 16 vCPUs (Intel Xeon).", "single points in r²SCAN+rVV10, then rev-vdW-DF2, then r²SCAN, then PBE0-D3(BJ), in VASP, 16 runs (1 to 141 atoms): 177 to 1,248 s each on 16 vCPUs (AMD EPYC, Intel Xeon).", "r²SCAN+rVV10 relaxation of the film alone, in VASP, 8 runs (140 atoms): 214 to 616 s each on 16 vCPUs (AMD EPYC, Intel Xeon).", "the search for sites and paths with the learned potential PET-MAD-S 1.6, 5 runs (141 atoms): 1,862 to 4,428 s each on 16 vCPUs (AMD EPYC).", "r²SCAN+rVV10 relaxation of the gas at a site, in VASP, 19 runs (141 atoms): 131 to 363 s each on 16 vCPUs (AMD EPYC, Intel Xeon).", "r²SCAN+rVV10 search for the saddle at a top, in VASP, 11 runs (141 atoms): 308 to 565 s each on 16 vCPUs (AMD EPYC, Intel Xeon).", "r²SCAN+rVV10 relaxations from both sides of the highest top, in VASP, 5 runs (141 atoms): 988 to 2,100 s each on 16 vCPUs (AMD EPYC, Intel Xeon).", "single points in r²SCAN+rVV10, in VASP, 10 runs (140 atoms): 182 to 287 s each on 16 vCPUs (AMD EPYC, Intel Xeon).", "r²SCAN+rVV10 vibrations of the gas in the held film, in VASP, 10 runs (141 atoms): 330 to 700 s each on 16 vCPUs (AMD EPYC)."]}